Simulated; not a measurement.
{"formula": "V3TeI4Cl3", "space_group": "Cm", "property": "Bader charges", "method": {"name": "r²SCAN+U+rVV10 (U = 1 eV on V), with Bader's analysis of the density", "program": "our DFT code", "known_error": "In our tests on over 100 crystals, our DFT code's and VASP's mean charges of an element differed by 0.01 e in the median, and by about 0.3 e at most, in perchlorates, where our DFT code's match a calculation with all the electrons."}, "notes": ["Sites are numbered by element in the order of the structure's list, and are given only where an element's atoms differ by 0.05 e or more.", "A Bader charge is not an oxidation state: in a salt it's usually smaller, and in an alloy it also counts how the atoms share the space.", "Our own script averages the atoms' charges, and gives any maximum of the density on a bond between two like atoms of a non-metal or metalloid to those atoms.", "The values leave out spin–orbit coupling.", "The remaining notes are on the crystal's structure and ground state.", "The ground state's two gaps alone don't show whether spin–orbit coupling has inverted the bands.", "In our tests on five chlorides and bromides, the gap in r²SCAN with a U was up to 1.5 eV too narrow.", "With spin–orbit coupling a gap in r²SCAN+U+rVV10 is usually too narrow, unless the bands are inverted, so it needn't be nearer the real one than the gap without.", "r²SCAN+U+rVV10 can choose the wrong magnetic order, or give one to a crystal that really has none.", "With a U, an order of the d orbitals can distort a crystal far more than it really does."], "values": {"mean_charges_e": {"V": 1.44, "Te": -0.5, "I": -0.46, "Cl": -0.66}, "charges_of_unlike_sites_e": {"V1": 1.48, "V2": 1.43}, "mean_basin_volumes_Å3": {"V": 11.1, "Te": 37.3, "I": 40.3, "Cl": 29.8}}, "structure": {"cell": {"a": 13.239, "b": 7.594, "c": 6.43, "beta": 91.08}, "sites": [["V", "2a", 0, 0, 0], ["V", "4b", 0.2272, 0.2217, 0.9991], ["Te", "2a", 0.1557, 0, 0.708], ["I", "2a", 0.6515, 0, 0.7543], ["I", "2a", 0.8218, 0, 0.24], ["I", "4b", 0.4053, 0.2478, 0.7646], ["Cl", "2a", 0.3059, 0, 0.2166], ["Cl", "4b", 0.0782, 0.2244, 0.2079]], "relaxed_in": "r²SCAN+U+rVV10 (U = 1 eV on V)", "starting_structure": "a calculated one, made by putting other elements into a structure from the Materials Project or the Crystallography Open Database and relaxing it with the learned potential PET-OMat"}, "ground_state": {"method": "r²SCAN+U+rVV10", "program": "our DFT code", "energy_above_hull_meV_per_atom": 160, "magnetic_order": "ferromagnetic"}, "notes_on_the_results": {"notes": ["The remaining notes are on the crystal's structure and ground state.", "The crystal's relaxation began in space group P3m1 with 11 atoms in the primitive cell, and didn't keep that symmetry."]}, "run_times": {"this_property": ["Our DFT code, r²SCAN+U+rVV10 single point with Bader charges (11 atoms, 144 k-points, spin-polarised): 89 s on 16 vCPUs (Intel Xeon)."]}}